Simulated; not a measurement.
{"property": "capture of carriers at a defect's level", "host": "diamond", "formula": "C", "space_group": "Fd-3m", "defect": "Mo on a site of C", "symbol": "Mo_C", "level": "(+1/0)", "series": ["Capture at the levels of Mo_C in diamond", "Capture at the (+1/0) level of Mo_C in diamond, alone and with a neighbouring defect", "Capture at the (+1/0) level of defects on a site of C in diamond", "Capture at the (+1/0) level of Mo on a group-IV site, in several hosts"], "method": "Every value is calculated by DFT, and not measured, in our plane-wave PAW DFT code. Each is under its method's name: the screened hybrid HSE06; DD-r²SCAN, which is r²SCAN with a share of 1/ε∞ = 0.173 of unscreened exact exchange; the middle-range hybrid HISS; or plain r²SCAN, whose gap is too narrow. The cell has 216 sites, on r²SCAN's lattice, with a shifted 2×2×2 k-mesh and smooth cutoffs centred on 390 eV (HSE06 and HISS) and 450 eV (DD-r²SCAN and r²SCAN). Each charge's start came from a search of many sites, shapes and spins in r²SCAN and HSE06. HSE06 relaxed those starts. To find two states that a downhill path joins, one charge's structure is then given the other charge and relaxed. Each method relaxed both states at those spins, and followed each along the line through the minima, with closed shells kept unpolarised. Lower electronic states were searched for at both minima's structures, and not at the other points. The points take a looser SCF tolerance than the default, which moved a test's energy by under 0.2 meV. Where the carrier leaves its orbital on the defect, the difference of the two curves is extended as a straight line. Levels have Kumagai and Oba's correction (Phys. Rev. B 89, 195205), and count from that method's own band edges. Cross-sections follow Alkauskas, Yan and Van de Walle (Phys. Rev. B 90, 075202), on each method's anharmonic curves. All take HSE06's electron–phonon coupling with the bands within 26 meV of the edge, uncorrected for the cell's charge, and a point charge's Sommerfeld factor at HSE06's harmonic mean mass. That analysis is by our own code. There is no spin–orbit coupling, dispersion term, vibrational entropy or narrowing of the gap by vibrations.", "lab_check": {"result": "This kind missed most of the marks that were set before it was compared with measurements. Only its levels passed. The figures are HSE06's, mostly for Si, Ge and GaN, and no gate oxide or silicon nitride was checked.", "levels": "Passed in HSE06 and DD-r²SCAN, and missed in the other two. 55 of 57 were found, and missed by 0.13 eV on average (10% of the gap), and by up to 0.67. DD-r²SCAN's missed by 0.13, HISS's by 0.18 and r²SCAN's by 0.28. Differences within a host missed by 0.14 eV, which is 90% of their mean size, though those over 0.2 eV had the right sign in 93% of pairs. The only three in oxides (Ga₂O₃ and ZnO) were all about 0.4 eV too shallow (34 to 71% of their depth). HSE06's gaps of GaN and AlN are 8% too narrow, and the other hybrids' 5 to 16% too wide. Oxides' gaps may be further off.", "relaxation_energies": "Missed. 20 were too large by 0.17 eV on average (53% of the measured mean), as an offset and not a factor, and the other hybrids' were larger still. In GaN about 0.07 eV of that comes from how the measured ones are defined. Changes within a host were good to 28%, and those over 0.1 eV had the right sign in 96% of pairs. Ten phonon energies were 37% too low, largely as they leave out the ions beyond the cell.", "light": "Missed. All 16 energies were too low, by 0.45 eV on average (17%; DD-r²SCAN's missed by 12% and HISS's by 11%) and by up to 1.3 in ZnO, though changes over 0.2 eV within a host all had the right sign. Ten widths in GaN were within 11% on average, but their order was unreliable.", "cross_sections": "Missed badly. 30 of 44 got a value. The 16 that release under three times their relaxation energy were off by a median factor of 10, and by up to 10⁵. The other 14 were off by a median factor of about 6,000, and by up to 10¹⁰ or more, nearly all too low, as were all 7 at attractive centres.", "barriers": "Missed. The cross-sections' own had a value for only 11, which missed by 0.02 eV on average, or as much as their size. Of the 16 classical barriers on the curves, 8 were under 0.1 eV, and the rest were 0.12 to 2.3 eV. So a high barrier or a small cross-section here doesn't show that the real capture is slow."}, "known_error": "A random sample, of 69 levels of 25 defects, was repeated in HSE06 in a cell about twice as large, at one k-point. In gaps over 2 eV the levels moved by 0.3% of the gap on average, the relaxation energies by 1.5% of their mean and the barriers by 5% of theirs. In narrower gaps those were 1.3%, 7% and 27%, the last mostly in a few cases. Cross-sections typically moved under twofold, but at worst by over 10⁵ (in Ge). By the later, fuller set of those repeats, about one in nine distances between the minima, and one in seven Huang–Rhys factors, moved by 10% or more. Searching 26 crossings in all coordinates changed their barriers by about 20% of their mean, and lowered 5 by over 0.1 eV. In a small cell, VASP's HSE06 repeated 172 sums of the two relaxation energies to 0.3% of their mean in the wider gaps, and to 0.5% in the narrower. In one more it ended in another electronic state, and was 55% higher. A barrier that rests on an extended curve is rough. Searching 47 defects again, with three times the random moves, found a state that was over 0.1 eV lower at 5 of their 154 stable charges (3%), all in oxides.", "definitions": "Q is the mass-weighted distance along the straight line from the higher charge's minimum (x = 0) to the lower's (x = 1). A charge's relaxation energy is its energy at the other's structure above its own minimum. Its phonon energy is from the cell's curvature along Q about that minimum, and its Huang–Rhys factor counts the phonons in its relaxation. A barrier on the curves is the least classical energy at which the two states meet, with the carrier at its band's edge. Tunnelling or a crossing off the line can make a real activation energy far lower, and a repulsive centre's field adds to it. Marcus's is (released − λ)²/4λ, for the mean relaxation energy λ, where the two are within twofold. A capture is inverted if it releases more than the final charge's relaxation energy. Light's energies are vertical ones, between the level and that band's edge. They're given where they lie in the gap and both charges keep the carrier on the defect, and don't show that it glows. A width is at half height, for a Gaussian. It takes one vibration along the line for all those in the cell, and so is narrower than they would give wherever soft and stiff ones both take part. A cross-section is for direct capture by many phonons alone, into one final structure, and is the coefficient over √(3kT/m), with the density-of-states mass. It leaves out capture through excited or hydrogen-like states, other vibrations, Auger capture and light, so a real one can be far larger. The carrier is taken to be in its band, though many oxides trap holes by themselves. A host's atom between the sites, with an empty site beside it, has sometimes just swung aside by about 1 Å, with its bonds whole. A small v is a vacancy.", "notes_with_values_in_HSE06_unless_they_name_another_method": ["Some of these results are doubtful; see the notes after them."], "band_gap_eV": {"HSE06": 5.29, "DD-r²SCAN": 5.59, "HISS": 6.02, "r²SCAN": 4.36}, "level_above_valence_band_eV": {"HSE06": 0.79, "DD-r²SCAN": 0.8, "HISS": 1.06, "r²SCAN": 0.29}, "distance_between_the_minima_u½Å": {"HSE06": 0.42, "DD-r²SCAN": 0.41, "HISS": 0.37, "r²SCAN": 0.44}, "longest_move_of_an_atom_Å": {"HSE06": 0.04, "DD-r²SCAN": 0.03, "HISS": 0.03, "r²SCAN": 0.04}, "states": [{"charge": 1, "net_spin_μB": 1, "structure_in_HSE06": "One Mo lies on a 4-fold site of C, with 12 C at 1.85 to 2.60 Å. Only an atom's twelve nearest neighbours are counted, and others may be as near as the last.", "relaxation_energy_eV": {"HSE06": 0.08, "DD-r²SCAN": 0.07, "HISS": 0.07, "r²SCAN": 0.08}, "phonon_energy_meV": {"HSE06": 61, "DD-r²SCAN": 62, "HISS": 66, "r²SCAN": 60}, "Huang_Rhys_factor": {"HSE06": 1.3, "DD-r²SCAN": 1.2, "HISS": 1.1, "r²SCAN": 1.3}}, {"charge": 0, "net_spin_μB": 2, "structure_in_HSE06": "One Mo lies on a 4-fold site of C, with 12 C at 1.86 to 2.59 Å. Only an atom's twelve nearest neighbours are counted, and others may be as near as the last.", "relaxation_energy_eV": {"HSE06": 0.12, "DD-r²SCAN": 0.12, "HISS": 0.1, "r²SCAN": 0.13}, "phonon_energy_meV": {"HSE06": 76, "DD-r²SCAN": 78, "HISS": 80, "r²SCAN": 76}, "Huang_Rhys_factor": {"HSE06": 1.6, "DD-r²SCAN": 1.5, "HISS": 1.3, "r²SCAN": 1.7}}], "electron_capture": {"reaction": "Mo_C(+1) + e⁻ → Mo_C(0)", "centre": "attractive", "energy_released_eV": {"HSE06": 4.51, "DD-r²SCAN": 4.79, "HISS": 4.96, "r²SCAN": 4.07}, "barrier_on_the_curves_eV": {"HSE06": "over 2.5", "DD-r²SCAN": "over 2.5", "HISS": "over 2.5", "r²SCAN": "over 2.5"}, "Marcus's_barrier_eV": {"HSE06": "over 2.5", "DD-r²SCAN": "over 2.5", "HISS": "over 2.5", "r²SCAN": "over 2.5"}, "emitted_light_eV": {"HSE06": 4.39, "DD-r²SCAN": 4.67, "HISS": 4.86, "r²SCAN": 3.94}, "its_width_at_0_K_eV": {"HSE06": 0.25, "DD-r²SCAN": 0.25, "HISS": 0.23, "r²SCAN": 0.26}, "absorbed_light_that_frees_the_carrier_eV": {"HSE06": 4.59, "DD-r²SCAN": 4.86, "HISS": 5.03, "r²SCAN": 4.14}, "doubts_on_the_cross_section": "In HSE06 the capture releases over three times its relaxation energy, where one vibration gives far too little, and other routes usually take over. The coupling is that of one of several orbitals of nearly the same energy, so the carrier's own may differ. An attractive centre often captures much faster through its hydrogen-like states.", "direct_multiphonon_cross_section_at_300_K_cm²": {"HSE06": "under 1e-24", "DD-r²SCAN": "under 1e-24", "HISS": "under 1e-24", "r²SCAN": "under 1e-24"}, "in_HSE06": {"coupling_eV_per_u½Å": 0.055, "coupling_taken_at": "Mo_C(0)", "Sommerfeld_factor_at_300_K": 17.0}}, "hole_capture": {"reaction": "Mo_C(0) + h⁺ → Mo_C(+1)", "centre": "neutral", "energy_released_eV": {"HSE06": 0.79, "DD-r²SCAN": 0.8, "HISS": 1.06, "r²SCAN": 0.29}, "barrier_on_the_curves_eV": {"HSE06": "not found, as the level stops moving", "DD-r²SCAN": "not found, as the level stops moving", "HISS": "not found, as the level stops moving", "r²SCAN": "not found, as the level stops moving"}, "Marcus's_barrier_eV": {"HSE06": 1.16, "DD-r²SCAN": 1.27, "HISS": "over 2.5", "r²SCAN": 0.09}, "emitted_light_eV": {"HSE06": 0.71, "DD-r²SCAN": 0.72, "HISS": 0.98, "r²SCAN": 0.22}, "its_width_at_0_K_eV": {"HSE06": 0.14, "DD-r²SCAN": 0.14, "HISS": 0.15, "r²SCAN": 0.14}, "absorbed_light_that_frees_the_carrier_eV": {"HSE06": 0.91, "DD-r²SCAN": 0.92, "HISS": 1.16, "r²SCAN": 0.42}, "no_cross_section": "The curves give none."}, "agreement_between_methods": {"the_level_lies": {"in the gap's lower half": "HSE06, DD-r²SCAN, HISS and r²SCAN"}, "the_electron's_capture_is": {"inverted": "HSE06, DD-r²SCAN, HISS and r²SCAN"}, "the_hole's_capture_is": {"inverted": "HSE06, DD-r²SCAN, HISS and r²SCAN"}, "range_of_λ_among_the_hybrids_as_percent_of_its_mean": 15}, "atoms_in_HSE06": {"orbital_that_takes_the_carrier": "By Löwdin's projections at x = 0.5 and one k-point, which can make like atoms differ, it has 78% on Mo1 (mostly d), and 1% on the half of the atoms that is furthest from the defect.", "bonds_and_near_distances_that_change_most_Å_from_+1_to_0": ["C6–C3 1.526 → 1.500", "C5–C4 1.526 → 1.500", "C7–C2 1.525 → 1.500", "C8–C1 1.525 → 1.500", "C5–Mo1 2.563 → 2.588", "C6–Mo1 2.563 → 2.588"], "columns": "atom | place at x = 0, in Å from the defect's middle | move to x = 1, in Å | moments at x = 0 and 1, in μB", "nearest_atoms": ["Mo1 | 0.00 0.00 0.00 | 0.00 0.00 0.00 | 0.73 1.42", "C1 | -1.10 -1.06 1.06 | 0.02 -0.02 0.02 | 0.02 0.04", "C2 | -1.10 1.06 -1.06 | 0.03 0.02 -0.02 | 0.02 0.04", "C3 | 1.10 -1.06 -1.06 | -0.03 -0.02 -0.02 | 0.02 0.04", "C4 | 1.10 1.06 1.06 | -0.03 0.02 0.02 | 0.02 0.04", "C5 | 0.01 1.81 1.81 | 0.01 0.02 0.02 | 0.01 0.02", "C6 | 0.01 -1.81 -1.81 | 0.01 -0.02 -0.02 | 0.01 0.02", "C7 | -0.01 1.81 -1.81 | -0.01 0.02 -0.02 | 0.01 0.02", "C8 | -0.01 -1.81 1.81 | -0.01 -0.02 0.02 | 0.01 0.02"]}, "curves_in_HSE06": {"columns": "x | Q in u½Å | the cell's energy in eV above its own minimum, of Mo_C(+1) | of Mo_C(0). Brackets mark a point that the curve leaves out, as one charge's electrons are changing their state there or before it, and a dash one that wasn't obtained.", "points": ["-5.38 | -2.28 | 2.591 | 4.436", "-3.96 | -1.68 | 1.400 | 2.777", "-2.64 | -1.12 | 0.610 | 1.536", "-1.32 | -0.56 | 0.147 | 0.641", "0.00 | 0.00 | 0.000 | 0.123", "0.25 | 0.11 | 0.005 | 0.069", "0.50 | 0.21 | 0.020 | 0.031", "0.75 | 0.32 | 0.045 | 0.008", "1.00 | 0.42 | 0.079 | 0.000", "2.06 | 0.87 | 0.335 | 0.145", "3.15 | 1.34 | 0.813 | 0.610", "4.22 | 1.79 | 1.560 | 1.410", "5.33 | 2.26 | 2.673 | 2.610"]}, "host_crystal": {"primitive_cell_Å": ["0.0000 1.7799 -1.7799", "-1.7799 -1.7799 0.0000", "0.0000 1.7799 1.7799"], "supercell_matrix": [[-3, 0, 3], [-3, 0, -3], [-3, -6, -3]], "nearest_image_Å": 10.7, "means_over_directions_in_r²SCAN": {"optical_permittivity": 5.78, "static_permittivity": 5.78}, "masses_of_one_band_and_valley_in_HSE06": {"electron": {"density_of_states": 0.48, "harmonic_mean": 0.37}, "hole": {"density_of_states": 0.61, "harmonic_mean": 0.33}}}, "notes_on_the_results": {"notes_with_values_in_HSE06_unless_they_name_another_method": ["In HSE06, DD-r²SCAN, HISS and r²SCAN the level stops moving along the line before it reaches the valence band. An excited state, which an extended curve may follow, or other motions could still take it there, so this doesn't show that holes are captured slowly."]}, "run_times": ["HSE06 relaxation and search for lower electronic states in our DFT code, 3 runs (216 atoms): 24 to 32 s each on one H100.", "HSE06 in our DFT code: both charges' relaxations, the points of both curves, and the searches for lower electronic states (216 atoms): 213 s on one H100.", "HSE06 relaxation of the perfect supercell, and band edges in the primitive cell, in our DFT code (216 atoms): 9 s on one H200.", "HSE06 electron–phonon couplings with the band edges in our DFT code (216 atoms): 142 s on one H100.", "DD-r²SCAN in our DFT code: both charges' relaxations, the points of both curves, and the searches for lower electronic states (216 atoms): 296 s on one H100.", "DD-r²SCAN relaxation of the perfect supercell, and band edges in the primitive cell, in our DFT code (216 atoms): 23 s on one H200.", "HISS in our DFT code: both charges' relaxations, the points of both curves, and the searches for lower electronic states (216 atoms): 243 s on one H100.", "HISS relaxation of the perfect supercell, and band edges in the primitive cell, in our DFT code (216 atoms): 27 s on one H200.", "r²SCAN in our DFT code: both charges' relaxations, the points of both curves, and the searches for lower electronic states (216 atoms): 1,923 s on 32 vCPUs (Intel Xeon).", "r²SCAN relaxation of the perfect supercell, and band edges in the primitive cell, in our DFT code (216 atoms): 22 s on 32 vCPUs (AMD EPYC)."]}